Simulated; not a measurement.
{"formula": "K3Ag2Cl7", "space_group": "I4/mmm", "property": "band gap", "method": {"name": "HSE06, without phonons or spin–orbit coupling", "program": "dft", "known_error": "In our tests HSE06 closed several narrow gaps, of up to 0.3 eV, and an optical one of 0.75 eV. A zero can also be false where the real crystal has a lower symmetry."}, "notes": ["The calculation keeps the crystal's symmetry, so it could miss a gap that needs orbitals or charges to order, or atoms to pair."], "caution": "The crystal's structure or ground state is in some doubt; see the notes after the results.", "structure": {"cell": {"a": 5.019, "c": 25.287}, "sites": [["K", "2a", 0, 0, 0], ["K", "4e", 0, 0, 0.1795], ["Ag", "4e", 0, 0, 0.4006], ["Cl", "2b", 0, 0, 0.5], ["Cl", "4e", 0, 0, 0.3004], ["Cl", "8g", 0, 0.5, 0.0949]], "relaxed_in": "r²SCAN+rVV10", "starting_structure": "a calculated one from the Alexandria database"}, "values": {"band_gap_eV": 0.0}, "ground_state": {"method": "r²SCAN+rVV10", "program": "dft", "energy_above_hull_meV_per_atom": 9, "band_gap_eV": 0.0, "magnetic_order": "none"}, "notes_on_the_results": {"notes": ["The remaining notes are on the crystal's structure and ground state.", "By the formula's charges, there are holes on its Ag or its anions, which r²SCAN+rVV10 may spread too far. So the real crystal may have moments or a gap, as most other salts with such holes do in our calculations."]}, "run_times": {"this_property": ["HSE06 single point with band energies (12 atoms, 64 k-points, bands at 2 k-points): 49 s on 16 vCPUs (Intel Xeon).", "HSE06 single point (12 atoms, 64 k-points): 38 s on 16 vCPUs (Intel Xeon).", "Together these used 23 vCPU-minutes."]}}